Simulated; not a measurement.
{"material": "amorphous ZrO₂", "defect": "O vacancy", "method": "These results are calculated by density functional theory, in the hybrid HSE06 unless a key names another functional. The film is modelled by 6 periodic cells, with no surface, which were chosen from 12 for a low energy and a wide gap. First the learned potential PET-MAD-S 1.6 quenched them from the melt at about 70 K/ps, with springs to keep hot anions from pairing. r²SCAN then aged each by keeping whichever of over 100 local disturbances lowered it, and r²SCAN+rVV10 relaxed it to zero stress. Plain r²SCAN then relaxed its atoms once more. Each site is a random O atom of a cell. The film only relaxes about the defect, and isn't melted or annealed with it. The search can move the defect by a bond or more, and to another place at each charge. Our plane-wave PAW DFT code relaxed each charge at fixed volume and spin, first in r²SCAN (500 eV) from distorted starts and from the neighbouring charges' structures, and then in HSE06 (450 eV) from the best of those, at Γ. Spin–orbit coupling and zero-point motion are left out. Charged cells have Kumagai and Oba's correction, and vertical levels that of Gake et al., both in our own code, with the film's dielectric constants from perturbation theory in r²SCAN, at Γ in one to three of its cells.", "known_error": "In our tests, mostly on vacancies, H and main-group guests in oxides and nitrides, a site's thermodynamic level in HSE06 moved by 0.05 eV in VASP at the same structures (root mean square), by 0.2 in a cell four times as large, and by 0.2 with 60% more starts, which moved a mean of six sites by 0.1. Most hardly moved, and a few by 1 eV or more. Those starts moved HSE06's vertical levels by 0.4 eV, and formation energies in both HSE06 and r²SCAN by 0.2, apart from two sites in Si₃N₄. Where we compared them, HSE06's gaps of such cells lay from about 1.5 eV under measured ones (SiO₂ and AlN) to about 1 over (Nb₂O₅), so whether a level near an edge is in a real film's gap isn't settled.", "check_against_measurements": "In HSE06, eleven vertical levels in amorphous oxides were 0.9 eV from measured absorption, photoemission and detrapping energies (root mean square), which misses our bar of 0.6, though an absorption also has the attraction that these leave out. The error in a change was 1.2 eV, against 2.1 for predicting none. HSE06's thermodynamic levels in two silicate glasses failed against redox potentials in melts: under 80% of pairs were in order, and changes were worse than predicting none. A melt compensates each charge and these cells don't, and the errors follow the defect's charge, by about 1 eV for each unit.", "definitions": "A level is the Fermi level at which two relaxed charges are equal in energy, whatever barrier lies between them. A vertical level keeps the atoms of its first charge, and has no attraction between electron and hole. Each method's edges are its own highest filled and lowest empty levels of the same cell with nothing added. They can be tail states, and they and the film's own traps can lie on the miscoordinated atoms that a fast quench leaves. U is the level at which a charge gains an electron less that at which it loses one. It is given only at sites where every carrier is on or beside the defect, so its mean needn't be the difference of the mean levels. A carrier counts as spread if under about half of it lies in a sphere of 15 atoms' volume. So small a cell can't hold a shallow, hydrogen-like state. A state with no unpaired electron is spin-restricted. Each method has its own state of each charge, which is the lowest that it found, except that one with a spread carrier has to be 0.7 eV lower to count, and one with a carrier trapped elsewhere 0.5 eV. Charges that weren't tried can be lower, as the film itself can trap further carriers. A bond is any contact within 0.45 Å of the covalent radii's sum that no third atom bridges at over 80°. Formation energies have the Fermi level at the method's own valence edge, and exchange atoms with O₂ molecules. They leave out what the glass itself gained, where undoing the defect shows a gain. That as first relaxed is of the vacancy where it was made, with no search. An atom's spin or share is that in its Voronoi cell.", "charges_tried": ["+2", "+1", "0", "−1", "−2"], "site": "10 of 12", "place_angstrom": [0.01, 10.02, 5.31], "bonds_of_the_O_that_was_there_in_r2scan": "Zr at 2.15, Zr at 2.17, Zr at 2.26, Zr at 2.29 Å", "the_host_cells_atoms_by_number_of_bonds_in_r2scan": {"O": {"2": 1, "3": 39, "4": 31, "5": 1}, "Zr": {"5": 1, "6": 10, "7": 18, "8": 6, "9": 1}}, "structure_before_relaxing_made_from_the_r2scan_host": {"lattice_angstrom": [[11.041, -0.107, 0.122], [-0.105, 10.782, 0.028], [0.122, 0.026, 10.953]], "positions_angstrom": {"O1": [5.51, 8.08, 8.32], "O2": [8.86, 9.59, 6.84], "O3": [7.61, 2.28, 3.08], "O4": [1.16, 2.98, 8.62], "O5": [11.15, 0.5, 3.02], "O6": [10.38, 8.75, 3.16], "O7": [1.52, 3.02, 2.98], "O8": [6.47, 6.99, 5.69], "O9": [3.62, 4.67, 4.07], "O10": [1.68, 5.75, 6.64], "O11": [10.13, 2.62, 3.97], "O12": [8.97, 2.96, 6.81], "O13": [3.44, 6.19, 1.74], "O14": [5.95, 10.81, 1.0], "O15": [10.96, 1.45, 0.61], "O16": [1.36, 7.7, 2.43], "O17": [6.65, 10.37, 7.87], "O18": [3.98, 9.47, 10.57], "O19": [6.3, 4.5, 7.44], "O20": [0.98, 7.93, 10.6], "O21": [0.72, 5.46, 1.34], "O22": [4.55, 5.43, 10.55], "O23": [4.47, 9.23, 6.11], "O24": [5.47, 8.26, 1.84], "O25": [9.02, 11.32, 9.09], "O26": [6.74, 1.75, 6.03], "O27": [7.2, 5.17, 1.77], "O28": [3.93, 6.95, 5.13], "O29": [5.68, 6.32, 3.46], "O30": [2.52, 0.99, 10.52], "O31": [7.64, -1.32, 10.39], "O32": [5.76, 2.84, 0.75], "O33": [9.82, 8.29, 8.94], "O34": [1.56, 7.88, 5.03], "O35": [2.75, 9.08, 8.3], "O36": [1.91, 10.08, 1.52], "O37": [4.08, 3.5, 6.29], "O38": [7.22, 4.72, 9.86], "O39": [0.88, 5.55, 4.19], "O40": [8.94, 8.22, 0.98], "O41": [7.56, 8.13, 3.37], "O42": [6.88, 9.59, 5.28], "O43": [6.84, 4.45, 4.73], "O44": [9.06, 0.79, 5.12], "O45": [0.67, 7.89, 7.31], "O46": [8.34, 10.53, 2.71], "O47": [5.5, -0.41, 3.36], "O48": [9.83, 6.15, 10.54], "O49": [5.21, 0.97, 9.47], "O50": [3.99, 3.34, 8.91], "O51": [4.86, 1.91, 4.15], "O52": [9.47, 3.35, 9.7], "O53": [9.57, 6.08, 2.7], "O54": [1.84, 5.56, 9.3], "O55": [7.26, 2.23, 8.6], "O56": [9.19, 7.46, 5.36], "O57": [6.47, 7.07, 10.67], "O58": [8.13, 1.59, 0.54], "O59": [2.18, 0.72, 4.27], "O60": [10.13, 5.5, 7.65], "O61": [3.83, 1.21, 1.72], "O62": [4.37, 0.84, 7.04], "O63": [9.39, 4.86, 4.84], "O64": [3.43, 8.74, 3.34], "O65": [2.5, 3.34, 0.59], "O66": [1.54, 2.87, 5.88], "O67": [10.7, 0.94, 7.19], "O68": [9.55, 3.51, 1.63], "O69": [7.68, 6.7, 8.24], "O70": [0.52, 10.59, 9.18], "O71": [4.08, 5.98, 7.49], "Zr72": [10.72, 9.62, 7.65], "Zr73": [2.8, 7.58, 6.77], "Zr74": [7.3, 9.25, 1.59], "Zr75": [3.0, 2.78, 4.47], "Zr76": [8.45, 4.33, 8.25], "Zr77": [0.15, 6.69, 9.0], "Zr78": [5.44, 2.51, 7.7], "Zr79": [7.26, 0.61, 10.04], "Zr80": [8.38, 7.53, 10.12], "Zr81": [1.66, 1.44, 1.62], "Zr82": [7.89, 3.7, 0.48], "Zr83": [10.78, 4.38, 3.03], "Zr84": [10.85, 1.71, 9.5], "Zr85": [5.32, 11.05, 5.41], "Zr86": [4.04, 9.83, 1.67], "Zr87": [5.87, 1.57, 2.38], "Zr88": [5.1, 5.24, 5.52], "Zr89": [5.41, 8.26, 4.19], "Zr90": [10.85, 6.29, 5.84], "Zr91": [1.23, 9.45, 3.61], "Zr92": [1.96, 9.71, 10.28], "Zr93": [7.88, 6.15, 3.91], "Zr94": [2.4, 4.1, 7.58], "Zr95": [9.0, 9.47, 4.52], "Zr96": [2.4, 5.25, 0.23], "Zr97": [5.48, 6.19, 1.32], "Zr98": [2.59, 6.54, 3.58], "Zr99": [8.26, 3.01, 4.91], "Zr100": [0.26, 1.38, 5.06], "Zr101": [9.49, 1.45, 2.2], "Zr102": [7.15, 8.35, 7.05], "Zr103": [4.1, 2.28, 10.67], "Zr104": [10.69, 7.28, 1.55], "Zr105": [8.44, 0.9, 7.16], "Zr106": [4.62, 9.93, 8.41], "Zr107": [5.67, 6.0, 8.92]}}, "gap_in_hse06_ev": 4.98, "gap_in_r2scan_ev": 3.82, "levels": [{"charges": "+2/+1", "above_valence_edge_in_hse06_ev": 4.35, "below_conduction_edge_in_hse06_ev": 0.63, "above_valence_edge_in_r2scan_ev": 3.47}, {"charges": "+1/0", "above_valence_edge_in_hse06_ev": 4.48, "below_conduction_edge_in_hse06_ev": 0.5, "above_valence_edge_in_r2scan_ev": 3.64}, {"charges": "0/−1", "above_valence_edge_in_hse06_ev": 4.5, "below_conduction_edge_in_hse06_ev": 0.48, "above_valence_edge_in_r2scan_ev": 3.68, "notes_on_hse06": ["Here neither charge is the lowest anywhere in the gap.", "Here a carrier lies mainly on the film's atoms beyond the defect's first neighbours at charge −1, in a trap that the film has anyway or that the defect made, or the defect has moved."]}, {"charges": "−1/−2", "above_valence_edge_in_hse06_ev": 4.31, "below_conduction_edge_in_hse06_ev": 0.66, "above_valence_edge_in_r2scan_ev": 3.49, "notes_on_hse06": ["Here a carrier lies mainly on the film's atoms beyond the defect's first neighbours at charge −1 and −2, in a trap that the film has anyway or that the defect made, or the defect has moved."]}, {"charges": "0/−2", "above_valence_edge_in_hse06_ev": 4.41, "below_conduction_edge_in_hse06_ev": 0.57, "above_valence_edge_in_r2scan_ev": 3.59, "notes_on_hse06": ["Here a carrier lies mainly on the film's atoms beyond the defect's first neighbours at charge −2, in a trap that the film has anyway or that the defect made, or the defect has moved."]}, {"charges": "+1/−2", "above_valence_edge_in_hse06_ev": 4.43, "below_conduction_edge_in_hse06_ev": 0.55, "above_valence_edge_in_r2scan_ev": 3.6, "notes_on_hse06": ["Here a carrier lies mainly on the film's atoms beyond the defect's first neighbours at charge −2, in a trap that the film has anyway or that the defect made, or the defect has moved."]}], "vertical_levels": [{"from_charge": "+1", "to_charge": "+2", "above_valence_edge_in_hse06_ev": 3.16, "below_conduction_edge_in_hse06_ev": 1.82}, {"from_charge": "0", "to_charge": "+1", "above_valence_edge_in_hse06_ev": 3.56, "below_conduction_edge_in_hse06_ev": 1.42}], "u_by_charge_in_hse06_ev": {"+1": 0.13}, "neutral_formation_energy_as_first_relaxed_in_hse06_ev": 5.8, "neutral_formation_energy_as_first_relaxed_in_r2scan_ev": 6.02, "states_in_hse06": [{"charge": "+2", "unpaired_electrons": 0, "lowest_of_the_charges_tried_at_fermi_levels": "below 4.35 eV", "formation_energy_in_hse06_ev": -3.13, "formation_energy_in_r2scan_ev": -1.22, "correction_included_in_hse06_ev": 0.1, "O_atoms_that_moved_over_1.2_angstrom_and_may_have_moved_the_defect": 1, "unpaired_electrons_tried_in_either_method": [0], "starts": {"HSE06": 1, "r²SCAN": 9}, "largest_force_ev_per_angstrom": 0.018, "relaxed_positions_of_atoms_that_moved_over_0.15_angstrom": {"O1": [5.39, 8.11, 8.42], "O6": [10.94, 9.85, 5.28], "O13": [3.37, 6.38, 1.72], "O16": [0.74, 8.0, 2.64], "O46": [8.52, 10.39, 2.72], "O56": [9.38, 7.5, 5.09], "O69": [7.6, 6.86, 8.26], "Zr91": [1.41, 9.58, 3.71], "Zr95": [8.84, 9.49, 4.64], "Zr102": [6.93, 8.43, 7.1], "Zr104": [10.69, 7.07, 1.33]}}, {"charge": "+1", "unpaired_electrons": 1, "carriers": "on or beside the defect", "lowest_of_the_charges_tried_at_fermi_levels": "above 4.35 eV and below 4.43 eV", "formation_energy_in_hse06_ev": 1.22, "formation_energy_in_r2scan_ev": 2.25, "correction_included_in_hse06_ev": -0.01, "O_atoms_that_moved_over_1.2_angstrom_and_may_have_moved_the_defect": 1, "atoms_with_most_spin": [{"atom": "Zr91", "spin": 0.32, "from_where_the_vacancy_was_made_angstrom": 2.1, "bonds": "O at 2.10, O at 2.12, O at 2.16, O at 2.23, O at 2.30, O at 2.31, O at 2.33 Å"}, {"atom": "Zr95", "spin": 0.27, "from_where_the_vacancy_was_made_angstrom": 2.3, "bonds": "O at 2.12, O at 2.15, O at 2.18, O at 2.19, O at 2.22, O at 2.26, O at 2.30 Å"}], "unpaired_electrons_tried_in_either_method": [1], "starts": {"HSE06": 1, "r²SCAN": 24}, "largest_force_ev_per_angstrom": 0.041, "relaxed_positions_of_atoms_that_moved_over_0.15_angstrom": {"O6": [10.98, 9.9, 5.4], "O16": [1.02, 7.8, 2.55], "O46": [8.47, 10.44, 2.7], "O56": [9.35, 7.49, 5.17], "O69": [7.62, 6.85, 8.25], "Zr102": [6.97, 8.43, 7.07], "Zr104": [10.71, 7.1, 1.35]}}, {"charge": "0", "unpaired_electrons": 0, "carriers": "on or beside the defect", "formation_energy_in_hse06_ev": 5.7, "formation_energy_in_r2scan_ev": 5.89, "O_atoms_that_moved_over_1.2_angstrom_and_may_have_moved_the_defect": 1, "other_minima": [{"uncorrected_energy_over_this_in_hse06_ev": -0.22, "unpaired_electrons": 2, "carriers": "some trapped elsewhere in the film"}, {"uncorrected_energy_over_this_in_hse06_ev": 0.1, "unpaired_electrons": 0}], "unpaired_electrons_tried_in_either_method": [0, 2], "starts": {"HSE06": 3, "r²SCAN": 32}, "largest_force_ev_per_angstrom": 0.017, "relaxed_positions_of_atoms_that_moved_over_0.15_angstrom": {"O6": [11.01, 9.91, 5.42], "O16": [1.18, 7.73, 2.51]}}, {"charge": "−1", "unpaired_electrons": 1, "carriers": "some trapped elsewhere in the film", "formation_energy_in_hse06_ev": 10.2, "formation_energy_in_r2scan_ev": 9.58, "correction_included_in_hse06_ev": 0.29, "O_atoms_that_moved_over_1.2_angstrom_and_may_have_moved_the_defect": 1, "atoms_with_most_spin": [{"atom": "Zr73", "spin": 0.35, "from_where_the_vacancy_was_made_angstrom": 4.0, "bonds": "O at 2.06, O at 2.12, O at 2.19, O at 2.19, O at 2.21, O at 2.25, O at 2.71 Å"}, {"atom": "Zr77", "spin": 0.3, "from_where_the_vacancy_was_made_angstrom": 4.9, "bonds": "O at 2.06, O at 2.12, O at 2.16, O at 2.18, O at 2.24, O at 2.29, O at 2.41 Å"}], "trapped_pairs": [{"what": "a pair of electrons", "mainly_on": [{"atom": "Zr92", "share": 0.3, "from_where_the_vacancy_was_made_angstrom": 5.3, "bonds": "O at 2.05, O at 2.08, O at 2.18, O at 2.18, O at 2.38, O at 2.42 Å"}, {"atom": "Zr106", "share": 0.29, "from_where_the_vacancy_was_made_angstrom": 5.3, "bonds": "O at 2.08, O at 2.13, O at 2.19, O at 2.27, O at 2.29, O at 2.37, O at 2.48 Å"}]}], "other_minima": [{"uncorrected_energy_over_this_in_hse06_ev": 0.08, "unpaired_electrons": 1}, {"uncorrected_energy_over_this_in_hse06_ev": 0.27, "unpaired_electrons": 1}], "unpaired_electrons_tried_in_either_method": [1], "starts": {"HSE06": 3, "r²SCAN": 46}, "largest_force_ev_per_angstrom": 0.04, "relaxed_positions_of_atoms_that_moved_over_0.15_angstrom": {"O1": [5.25, 8.1, 8.44], "O3": [7.58, 2.11, 3.15], "O4": [1.14, 2.81, 8.52], "O6": [10.96, 9.83, 5.27], "O10": [1.51, 5.7, 6.82], "O13": [3.46, 6.45, 1.77], "O16": [0.85, 7.93, 2.63], "O17": [6.65, 10.51, 7.99], "O20": [1.42, 7.54, 10.57], "O21": [0.92, 5.44, 1.47], "O22": [4.68, 5.81, 10.53], "O23": [4.65, 9.28, 6.1], "O24": [5.44, 8.31, 1.99], "O27": [7.16, 5.03, 1.88], "O30": [2.38, 1.13, 10.61], "O31": [7.82, -1.3, 10.34], "O33": [10.13, 8.29, 9.08], "O35": [2.54, 9.1, 8.14], "O38": [7.36, 4.96, 9.89], "O40": [9.25, 8.31, 0.95], "O45": [0.49, 7.87, 7.07], "O46": [8.48, 10.34, 2.68], "O48": [10.04, 6.14, 10.48], "O49": [5.22, 1.12, 9.47], "O53": [9.61, 6.04, 2.54], "O54": [1.83, 5.21, 9.29], "O56": [9.36, 7.48, 5.02], "O57": [7.02, 7.27, 11.34], "O60": [9.95, 5.53, 7.6], "O65": [2.77, 3.65, 0.6], "O67": [10.68, 0.83, 7.08], "O69": [7.52, 7.06, 8.34], "Zr74": [7.35, 9.09, 1.46], "Zr77": [0.4, 6.59, 8.76], "Zr80": [8.59, 7.49, 10.06], "Zr91": [1.43, 9.53, 3.71], "Zr92": [2.07, 9.79, 10.16], "Zr93": [7.95, 6.1, 3.77], "Zr95": [8.83, 9.47, 4.6], "Zr96": [2.49, 5.55, 0.16], "Zr102": [6.79, 8.58, 7.13], "Zr104": [10.81, 7.11, 1.23], "Zr106": [4.37, 10.04, 8.44], "Zr107": [5.65, 6.07, 8.78]}}, {"charge": "−2", "unpaired_electrons": 0, "carriers": "some trapped elsewhere in the film", "lowest_of_the_charges_tried_at_fermi_levels": "above 4.43 eV", "formation_energy_in_hse06_ev": 14.51, "formation_energy_in_r2scan_ev": 13.06, "correction_included_in_hse06_ev": 0.44, "O_atoms_that_moved_over_1.2_angstrom_and_may_have_moved_the_defect": 2, "trapped_pairs": [{"what": "a pair of electrons", "mainly_on": [{"atom": "Zr106", "share": 0.32, "from_where_the_vacancy_was_made_angstrom": 5.2, "bonds": "O at 2.11, O at 2.20, O at 2.26, O at 2.27, O at 2.36, O at 2.39, O at 2.54 Å"}, {"atom": "Zr92", "share": 0.28, "from_where_the_vacancy_was_made_angstrom": 5.3, "bonds": "O at 2.06, O at 2.09, O at 2.13, O at 2.25, O at 2.29, O at 2.40 Å"}]}], "unpaired_electrons_tried_in_either_method": [0], "starts": {"HSE06": 1, "r²SCAN": 32}, "largest_force_ev_per_angstrom": 0.013, "relaxed_positions_of_atoms_that_moved_over_0.15_angstrom": {"O1": [5.38, 8.11, 8.51], "O6": [10.78, 9.81, 5.08], "O10": [1.62, 5.79, 6.81], "O13": [3.53, 6.53, 1.76], "O16": [0.85, 7.92, 2.84], "O17": [6.7, 10.49, 8.0], "O20": [1.43, 7.57, 10.71], "O21": [1.0, 5.51, 1.57], "O22": [4.74, 5.86, 10.53], "O23": [4.62, 9.18, 6.17], "O25": [9.09, 11.49, 9.09], "O27": [7.16, 5.02, 1.88], "O30": [2.35, 1.13, 10.64], "O31": [7.89, -1.23, 10.34], "O33": [10.37, 8.43, 9.03], "O34": [1.9, 9.65, 6.09], "O35": [2.44, 8.56, 8.46], "O38": [7.31, 4.87, 9.89], "O40": [9.36, 8.42, 0.97], "O45": [0.39, 7.77, 6.88], "O46": [8.42, 10.38, 2.69], "O48": [10.14, 6.28, 10.43], "O53": [9.61, 6.04, 2.54], "O54": [1.95, 5.39, 9.28], "O56": [9.29, 7.39, 5.04], "O57": [7.19, 7.28, 11.34], "O59": [2.15, 0.8, 4.09], "O65": [2.83, 3.72, 0.57], "O67": [10.71, 0.84, 6.96], "O69": [7.64, 7.06, 8.37], "O70": [0.69, 10.74, 8.97], "O71": [4.22, 5.93, 7.39], "Zr72": [11.06, 9.64, 7.39], "Zr73": [2.67, 7.78, 6.52], "Zr74": [7.37, 9.11, 1.45], "Zr76": [8.52, 4.2, 8.33], "Zr77": [0.5, 6.75, 8.78], "Zr80": [8.75, 7.71, 10.01], "Zr81": [1.6, 1.27, 1.73], "Zr84": [10.96, 1.66, 9.59], "Zr90": [10.72, 6.14, 5.83], "Zr91": [1.53, 9.49, 3.99], "Zr95": [8.79, 9.45, 4.59], "Zr96": [2.56, 5.62, 0.19], "Zr97": [5.62, 6.3, 1.39], "Zr98": [2.44, 6.55, 3.52], "Zr100": [0.18, 1.38, 4.92], "Zr102": [6.87, 8.56, 7.15], "Zr104": [10.84, 7.17, 1.35], "Zr106": [4.27, 9.9, 8.42], "Zr107": [5.72, 6.05, 8.77]}}]}